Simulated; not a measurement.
{"formula": "Sr2Sb2O2Se3", "space_group": "C2/m", "property": "point defect", "of": {"defect": "N on Se's site", "site": ["Se", "4i", 0.3686, 0, 0.2966]}, "method": {"name": "HSE06 supercell at one k-point, with the atoms held where r²SCAN left them after a search in PBEsol, and corrected for its size", "program": "VASP 6.6.1, with our DFT code for the band gap and the permittivities, and pydefect 0.10.1 for the correction"}, "notes": ["Only the nearest neighbours are listed, so longer bonds may be left out.", "A shallow level's depth isn't the hybrid's own, since the model takes its mass and permittivity from the study in r²SCAN.", "The remaining notes are on the crystal's structure and ground state.", "A measured crystal that otherwise matches it is reported with a distortion to a lower symmetry, which the calculated one lacks."], "caution": "Some of these results are doubtful; see the notes after them.", "structure": {"cell": {"a": 13.393, "b": 4.036, "c": 9.559, "beta": 123.41}, "sites": [["Sr", "4i", 0.1022, 0, 0.3938], ["Sb", "4i", 0.3082, 0, 0.8553], ["O", "4i", 0.3137, 0, 0.6547], ["Se", "2a", 0, 0, 0], ["Se", "4i", 0.3686, 0, 0.2966]], "relaxed_in": "r²SCAN", "starting_structure": "a measured one from the Crystallography Open Database"}, "values": {"host_band_gap_eV": 1.16, "stable_charges": [0, -1], "transition_levels": [{"charges": "0/-1", "above_valence_band_eV": 0.0, "below_conduction_band_eV": 1.16, "kind": "shallow acceptor"}]}, "ground_state": {"method": "r²SCAN", "program": "our DFT code", "energy_above_hull_meV_per_atom": 0, "magnetic_order": "none"}, "notes_on_the_results": {"notes": ["By its imaginary polar vibration the perfect crystal would distort at 0 K, and these numbers are for the undistorted form.", "Charges from +1 to −1 were calculated, in a supercell of 54 atoms whose images lie 10.1 Å apart. There, at one mean-value k-point, away from Γ, VASP relaxed eleven defect structures with PBEsol, and then, with r²SCAN, the best at each charge that the defect held. A relaxation stops, often at its first step in the second functional, once it is predicted to gain under 4 meV more in the first or 8 meV in the second, and that gain is counted. One that runs out of steps may have up to 50 meV left. The size correction (after Kumagai and Oba) uses a static permittivity taken as 9 to over 200 by axis. In our DFT code's perturbation theory with r²SCAN a polar vibration is imaginary, at 20i cm⁻¹, so the crystal has no static permittivity of its own, and that vibration is taken as real and very soft. Of two sites it is on the one that is lowest at a charge of −1, by 0.11 eV in PBEsol. Its other charges were started only there, and on another site its levels may differ.", "VASP then ran HSE06 on two of the defect's structures and on the perfect cell, with the atoms held. Those are the states that were stable in r²SCAN or might become so, and the hybrid hasn't tested any other charge. The valence-band top is the perfect cell's highest level, moved by r²SCAN's step from its k-point to the true top, and the gap of 1.2 eV is HSE06's by our DFT code. These values leave out spin–orbit coupling, which narrows the ground state's gap by 0.06 eV.", "As the Fermi level rises through the gap, the defect's charge goes from 0 to −1. (0/−1) is shallow: no deeper state of its hole was found, and a hydrogen-like model with a calculated band mass of 0.37 free-electron masses binds it by under 0.01 eV. No positive state was found to be stable in the gap.", "Counting from the valence-band top, the study from r²SCAN's energies, in the same gap, has (0/−1) shallow, under 0.01 eV from the valence-band top by a hydrogen-like model.", "At a charge of −1, it has 2 Sb at 2.03 Å, 2 O at 2.99 Å and 2 Sr at 3.47 Å, where Se had 2 Sb at 2.83 Å, 4 Sr at 3.39 to 3.42 Å and 2 O at 3.39 Å (of which 2 Sr are now 3.84 Å away), and lies 0.5 Å off the site.", "In HSE06 some of the charge is in a band at a charge of 0, so that state is left out.", "These further numbers aren't settled. A state at a charge of 0 isn't counted, since some of the charge is in a band. If it is counted, then by HSE06's own states, at 0 and −1, (0/−1) lies 0.26 eV inside the valence band. The energy of so spread a hole depends on the cell. At its one k-point, the perfect crystal's highest filled level lies 0.34 eV below the valence-band top, and the hole gains up to 0.10 eV by exchange with itself.", "The remaining notes are on the crystal's structure and ground state.", "The crystal's relaxation began in space group P2_1/c with 18 atoms in the primitive cell, and ended within 0.03 Å of the higher symmetry of space group C2/m.", "Without spin–orbit coupling, a narrow gap in r²SCAN of a compound of Sb, Te, Hg or Tl can be too wide as well as too narrow."], "on_the_method": {"known_error": "Only two deep acceptors' levels were checked, which were 0.06 and 0.13 eV deeper than measured."}}, "run_times": {"this_property": ["Our DFT code, r²SCAN single point (9 atoms, 48 k-points): 10 s on 4 vCPUs (Intel Xeon).", "Our DFT code, HSE06 single point with band energies (9 atoms, 81 k-points, bands at 6 k-points): 98 s on 16 vCPUs (AMD EPYC).", "Our DFT code, r²SCAN single point with band energies (9 atoms, 108 k-points, bands at 4 k-points): 15 s on 4 vCPUs (Intel Xeon).", "Our DFT code, r²SCAN DFPT Γ-point phonons, permittivity and Born charges with their ground state (9 atoms, 108 k-points, 375-point k-mesh for the density and further k-points of its own for the field's response): 1.9 min on 16 vCPUs (AMD EPYC).", "Our DFT code, r²SCAN DFPT Γ-point phonons with their ground state (9 atoms, 432 k-points): 68 s on 16 vCPUs (AMD EPYC).", "pydefect, finite-size charge corrections, 11 runs: 2 to 5 s each on 4 vCPUs, summing to 32 s.", "Its runs, timed or not, include those on the perfect crystal, and the semilocal search for the defect's structures."]}}